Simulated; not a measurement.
{"formula": "Cs2NaPuF6", "space_group": "Fm-3m", "property": "refractive index and optical absorption", "method": {"name": "r²SCAN by independent particles, moved to HSE06's gap, without excitons, local fields, phonons or spin–orbit coupling", "program": "dft", "known_error": "We have no test on magnets, and in our tests on 54 other crystals with direct gaps over 1.2 eV, it missed the refractive index measured below the gap by 3% on average."}, "notes": ["Spin–orbit coupling, which is left out, splits a partly filled f shell, and may change the gap and this spectrum markedly.", "The onsets share the error of HSE06's gap. We have no test on such magnets, and in our tests on four magnetic dioxides of actinides HSE06 missed the measured gap by 0.3 eV on average.", "Coordinates of k are in the reciprocal axes of the conventional cell.", "The remaining notes are on the crystal's structure and ground state.", "A partly filled 5f shell has several states in r²SCAN, and a calculation can end in one that is up to 0.1 eV per atom above the lowest, with another gap and another ranking of the magnetic orders.", "r²SCAN puts the filled 5f levels of plutonium too high and the empty ones too low, so the real gap may be much wider than r²SCAN's, as it was by 1.5 to 2 eV in our tests of three dioxides.", "With spin–orbit coupling a gap in r²SCAN is usually too narrow, so it needn't be nearer the real one than the gap without.", "r²SCAN can choose the wrong magnetic order, or give one to a crystal that really has none."], "caution": "Some of these results are doubtful; see the notes after them.", "values": {"refractive_index_at_long_wavelengths": 1.5, "electronic_permittivity": 2.26, "refractive_index_at_589_nm": 1.51, "abbe_number": 80, "onset_of_direct_absorption_at_1_per_μm_eV": 6.49, "onset_above_band_gap_eV": 2.4, "onset_of_direct_absorption_at_10_per_μm_eV": 6.57, "direct_absorption_at_589_nm_per_μm": 0, "efficiency_of_an_ideal_solar_cell_0.5_μm_thick_by_direct_absorption_percent": 0.0}, "structure": {"cell": {"a": 9.182}, "sites": [["Cs", "8c", 0.25, 0.25, 0.25], ["Na", "4a", 0, 0, 0], ["Pu", "4b", 0.5, 0.5, 0.5], ["F", "24e", 0.2514, 0, 0]], "relaxed_in": "r²SCAN", "starting_structure": "a calculated one from the Alexandria database"}, "ground_state": {"method": "r²SCAN", "program": "dft", "energy_above_hull_meV_per_atom": 6, "magnetic_order": "ferromagnetic", "kind_of_order_is_decided_in_this_method": false}, "notes_on_the_results": {"notes": ["Every transition is moved up by 2.65 eV, which makes the least direct gap 4.10 eV, as in HSE06. That is also its band gap, to within 0.02 eV.", "The transition across r²SCAN's least direct gap, at a point near k = (0.6, 0.6, 0), is forbidden or nearly so: its Kane energy 2|p|²/m is under 0.01 eV. No transition at that point up to 3.0 eV higher has a mean Kane energy of 1 eV.", "Direct absorption that is under 1 per μm, but can still matter in a thick piece, begins at the least direct gap of 4.10 eV.", "Some polarisation reaches 1 per μm at 4.49 eV, but from 4.53 to 6.48 eV none does, and only at 6.51 eV do they all. In between, the strongest absorption falls back to 0.00 per μm, at 4.70 eV.", "Up to 11 eV, the mean ε₂, smoothed by 0.1 eV, has peaks of 1.1 at 6.9 eV, 0.43 at 7.5 eV and 0.21 at 9.3 eV.", "The shift exceeds the gap that it corrects, so the strength of the absorption near the edge is uncertain. Where that absorption is strong, the index is uncertain too, even at long wavelengths. In a magnet one shift for all transitions is crude, and those within an ion's own shell, which colour many such crystals, are missing. Its magnetic order, with its orbitals, has less symmetry than the given structure, and so adds to any difference between polarisations. Domains, or warmth, would average that part out. With Pu, spin–orbit coupling could lower the edge by anything from almost nothing to about 1.2 eV, and no value from this spectrum is corrected for that. If p, d or f levels of Pu form a band edge, spin–orbit coupling mixes them, which can brighten a weak or forbidden transition, though not one that parity forbids, and can shrink the spread between polarisations. r²SCAN misplaces the f levels of Pu, so the transitions from or to them are unreliable.", "A weaker band lies below the main absorption, and the onset at 1 per μm may be either's.", "The remaining notes are on the crystal's structure and ground state.", "The ground state's moments on plutonium are the spins alone, without the orbital moments that spin–orbit coupling brings. The real moments on plutonium, and their order, may be quite different, or they may vanish.", "The magnetic order is undecided, since the lowest states are too close to rank with confidence.", "A distortion to a lower symmetry strains the crystal by up to 0.6% and shifts atoms by up to 0.02 Å, which is averaged out in the structure that is given."]}, "run_times": {"this_property": ["HSE06 single point with band energies, 2 runs (10 atoms, 75 k-points, bands at 8 k-points, spin-polarised): 1.7 to 4.1 min each on 16 vCPUs.", "PBEsol+U single point, 2 runs (10 atoms, 16 k-points, spin-polarised): 9 to 11 s each on 4 vCPUs (Intel Xeon).", "PBEsol+U search for the lowest filling of the orbitals (10 atoms, 16 k-points, spin-polarised, light settings): 35 s on 4 vCPUs (Intel Xeon).", "r²SCAN single point with independent-particle optics, 2 runs (10 atoms, 200 k-points, spin-polarised): 71 s (1 k-point for the optics, 27 empty bands) and 22 min (51 empty bands, k·p interpolation between the k-points) on 4 vCPUs (Intel Xeon).", "Together these used 3.2 vCPU-hours."]}}